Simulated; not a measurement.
{"formula": "SrAu2Se2", "space_group": "I4_1/amd", "property": "orbital make-up of the electronic states", "method": {"name": "r²SCAN+rVV10, with Löwdin's projections of the states", "program": "our DFT code", "known_error": "In our tests on 61 crystals, our DFT code and VASP agreed within 0.05 eV on a centre and 1 point on a share nine times in ten, but another choice of orbitals often changes a share by 10 to 60% of itself, and typically moves a centre by 0.1 eV, or by 0.3 for an early metal's d and 0.7 for a metal's p."}, "notes": ["Our DFT code projects the states on free atoms' orbitals, made orthogonal by Löwdin's method, and our own script averages over energy, so counts and shares are approximate.", "A shell's centre is the mean energy of the middle 80% of its filled states, over all its element's atoms, and its marks are the means around their 10% and 90% points. Its count includes its share of the bonds, so a formally empty shell has one too.", "Energies are from the valence-band top, and states are counted down to −12 eV, or −17 for Se 4p. A shell may have gaps between its marks, so its centre is a mean and needn't be a level. Weight in a distant band can pull a mark far out, and the centre too.", "The shares of the highest filled and the lowest empty state are means over any states that are degenerate with them. Those within 0.3 eV can differ, since a flatter band nearby can outweigh that state.", "The rest of the states lies in shells that aren't named, such as most elements' outer s, or in no orbital, as between the atoms. Most metals' empty p shells aren't projected on, so their neighbours' counts and shares take in part of that weight.", "The empty d shell of Sr is projected on for the shares, and not for the counts.", "The d shell of Sr is wide enough to take in part of the neighbours' states, so its weight in the filled states can be too high.", "These states are calculated without spin–orbit coupling, which would split Au 5d and Se 4p.", "The remaining notes are on the crystal's structure and ground state.", "The gap in r²SCAN+rVV10 is typically 20 to 30% too narrow, by our tests.", "With spin–orbit coupling a gap in r²SCAN+rVV10 is usually too narrow, so it needn't be nearer the real one than the gap without."], "structure": {"origin_choice": 2, "cell": {"a": 6.272, "c": 13.273}, "sites": [["Sr", "4a", 0, 0.75, 0.125], ["Au", "8d", 0, 0, 0.5], ["Se", "8e", 0, 0.25, 0.1098]], "relaxed_in": "r²SCAN+rVV10", "starting_structure": "a calculated one, made by putting other elements into a structure from the Materials Project or the Crystallography Open Database and relaxing it with the learned potential PET-OMat"}, "values": {"filled_shells": {"Au 5d": {"electrons_per_atom": 9.6, "centre_eV": -3.02, "lower_mark_eV": -4.7, "upper_mark_eV": -1.5}, "Se 4p": {"electrons_per_atom": 4.9, "centre_eV": -2.75, "lower_mark_eV": -5.4, "upper_mark_eV": -0.8}}, "shares_within_0.3_eV_of_the_valence_band_top_percent": {"Au 5d": 42, "Se 4p": 39, "Sr 4d": 3, "the rest": 16}, "shares_within_0.3_eV_of_the_conduction_band_bottom_percent": {"Sr 4d": 61, "Se 4p": 5, "Au 5d": 3, "the rest": 30}, "shares_of_the_highest_filled_state_percent": {"Au 5d": 43, "Se 4p": 41, "the rest": 17}, "shares_of_the_lowest_empty_state_percent": {"Sr 4d": 64, "Au 5d": 4, "Se 4p": 3, "the rest": 29}}, "ground_state": {"method": "r²SCAN+rVV10", "program": "our DFT code", "energy_above_hull_meV_per_atom": 64, "magnetic_order": "none"}, "run_times": {"this_property": ["Our DFT code, r²SCAN+rVV10 single point with density of states, 2 runs (10 atoms, 5×5×5 k-mesh, 10×10×10 k-mesh for the density of states): 16 to 18 s each on 16 vCPUs (AMD EPYC).", "Of these, the runs added for the analysis of the shells (methods run: r²SCAN+rVV10) used 4.8 vCPU-minutes.", "Of these, the runs added for the analysis of the band edges (methods run: r²SCAN+rVV10) used 4.3 vCPU-minutes.", "A calculation may also rest on runs that weren't added for it."]}}